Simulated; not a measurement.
{"molecule": "Si2Br6", "what": "The cross section and rate for the ionisation of hexabromodisilane by electrons, with its polarisability, in the gas", "formula": "Br6Si2", "smiles": "Br[Si](Br)(Br)[Si](Br)(Br)Br", "about": "Each species is calculated as one molecule in vacuum, in its lowest form found. Molecules are chosen to fill series, and some have never been made.", "series": ["The ions of disilanes, in the gas"], "method": {"structure": "The lowest form found of the neutral, a singlet, from starts that the learned potential OrbMol-v2 proposed. It was relaxed in ωB97X-D3(BJ), in PySCF.", "cross_section": "The binary-encounter-Bethe (BEB) model of Kim and Rudd (Phys. Rev. A 50, 3954), a formula with no fitted constant, on the binding and kinetic energies of Hartree–Fock orbitals from PySCF 2.15.1. Those are in def2-TZVP. The level with the largest share (94%) of the orbital that ωB97X-D3(BJ)'s ion lacks is moved to ωB97M-V's vertical ionisation energy, as is any that lies above that, and the others keep Hartree–Fock's energies, which are often too deep. The rates depend strongly on those levels, so they're rougher than the peak. It's the total over all the ions that a collision gives, but leaves out excitation followed by autoionisation. Orbitals of like energies are listed together. Atoms beyond Ne have that basis uncontracted, and SBKJC core potentials, after Huo and Kim (Chem. Phys. Lett. 319, 576). Ionisation from those cores is left out.", "on_G₀W₀'s_levels": "The same sum, on ωB97X-D3(BJ)'s orbitals in that basis, with their binding energies from PySCF's G₀W₀ (density-fitted, by analytic continuation), and with no level moved. Each estimates a band of the photoelectron spectrum, without spin–orbit coupling, though beyond about 20 eV a real band often breaks up into satellites. Levels that DFT puts deeper than 40 eV only keep DFT's energies, and are marked so. A level's make-up is Löwdin's, in the free atoms' orbitals.", "dipole_and_polarisability": "ωB97M-V without its VV10 term, in PySCF, with all electrons in x2c-TZVPPall and diffuse functions. The polarisability is the electronic part alone, from the dipole in small static fields."}, "checks_against_measurements": ["On 13 measured peak cross sections of main-group molecules (etchants, CO2 and halides of Si, Ga, Ge and Sn), BEB on Hartree–Fock's levels is off by a mean of 1.54 Å² (20.6%), and it misses the limits that were set beforehand (20% in values, 50% in their differences, and 85% of those with the right sign). Its mean signed error is -9.8%, and its largest is 3.71 Å². Its differences between related molecules are 38% off, and 10 of the 11 that are clearly not zero have the right sign. On those 13, BEB on G₀W₀'s levels is off by 22.7%, and misses the limits too. On 7 more (alcohols, oxides of nitrogen and C2H2), which are too few to judge, the two are off by 12.5% and 20.6%, or 16.1% and 19.5% with a rough value for SiMe4.", "The rates, and the cross sections away from the peak, aren't checked.", "On 240 measured photoelectron bands up to 20 eV, of 50 small closed-shell molecules with no metal (matched in order), G₀W₀ is off by a mean of 0.24 eV (1.6%) and at most 1.0 eV, which passes the limit of 3% that was set beforehand. On 58 measured first bands of closed shells, many with heavy atoms, G₀W₀ is off by a mean of 0.15 eV (1.3%) and at most 0.5 eV, which passes the limit of 3% that was set beforehand. Radicals' aren't checked.", "On 16 measured polarisabilities (of hydrides, halides, three metallocenes and OsO4), ωB97M-V is off by a mean of 0.31 Å³ (3.6%), which passes the limit of 6% that was set beforehand, as do its trends. Its mean signed error is -2.2%, and its largest is 0.93 Å³. Its differences between related molecules are 11% off, and 23 of the 23 that are clearly not zero have the right sign."], "vertical_ionisation_energy_eV": {"ωB97M-V": 9.96, "PBE0-D3(BJ)": 9.63, "r²SCAN-D4": 9.43, "B2GP-PLYP-D3(BJ)": 9.84, "CCSD(T)": 10.01}, "Hartree–Fock_orbitals_[binding_eV,kinetic_eV,electrons]": [[10.8, 19.5, 2, "moved to the ionisation energy"], [11.6, 19.5, 8], [12.1, 18.5, 4], [12.5, 17.7, 6], [12.7, 17.6, 4], [14.4, 17.5, 4], [14.8, 14.2, 2], [14.9, 16.4, 4], [17.9, 14.8, 2], [20.2, 11.7, 2], [28.7, 13.4, 8], [29.8, 11.1, 4]], "BEB_cross_section_Å²": {"10 eV": 0.00716, "12 eV": 0.555, "15 eV": 4.42, "20 eV": 11.8, "30 eV": 20.6, "50 eV": 26.8, "70 eV": 27.3, "100 eV": 25.7, "200 eV": 19.2, "500 eV": 10.8, "1000 eV": 6.38}, "its_peak": {"eV": 64, "Å²": 27.4}, "BEB_rate_coefficient_for_Maxwellian_electrons_m³_per_s": {"kT = 2 eV": {"value": 6.1e-16, "with_the_methods'_highest_and_lowest_ionisation_energies": [6.1e-16, 6.8e-16]}, "kT = 3 eV": {"value": 5.7e-15, "with_the_methods'_highest_and_lowest_ionisation_energies": [5.7e-15, 6e-15]}, "kT = 5 eV": {"value": 4e-14, "with_the_methods'_highest_and_lowest_ionisation_energies": [4e-14, 4.1e-14]}, "kT = 10 eV": {"value": 2.1e-13, "with_the_methods'_highest_and_lowest_ionisation_energies": [2.1e-13, 2.1e-13]}}, "on_G₀W₀'s_levels": {"G₀W₀_levels_[binding_eV,kinetic_eV,electrons,make-up]": [[10.2, 19.6, 2, "76% Br 4p"], [10.9, 19.7, 8, "100% Br 4p"], [11.5, 18.4, 6, "98% Br 4p"], [11.8, 17.7, 4, "95% Br 4p"], [11.9, 17.7, 4, "98% Br 4p"], [13.5, 17.5, 4, "77% Br 4p"], [13.8, 14.0, 2, "55% Br 4p, 41% Si 3p"], [14.0, 16.3, 4, "70% Br 4p, 21% Si 3p"], [16.6, 14.8, 2, "55% Br 4p, 24% Si 3s"], [18.2, 11.9, 2, "38% Si 3s, 28% Br 4p"], [24.5, 13.7, 8, "86% Br 4s"], [25.4, 11.2, 4, "76% Br 4s"]], "BEB_cross_section_Å²": {"12 eV": 1.18, "15 eV": 6.33, "20 eV": 14.5, "30 eV": 24.3, "50 eV": 30.6, "70 eV": 30.8, "100 eV": 28.6, "200 eV": 21.2, "500 eV": 11.7, "1000 eV": 6.95}, "its_peak": {"eV": 60, "Å²": 31.0}, "BEB_rate_coefficient_for_Maxwellian_electrons_m³_per_s": {"kT = 2 eV": 8.8e-16, "kT = 3 eV": 7.7e-15, "kT = 5 eV": 5e-14, "kT = 10 eV": 2.5e-13}, "agreement": "Its first level, at 10.16 eV, is 1% above ωB97M-V's vertical ionisation energy without its spin–orbit shift. Its peak is 13% above that on Hartree–Fock's levels, and its rate at kT = 3 eV is 34% above theirs."}, "in_ωB97M-V": {"dipole_moment_D": 0.0, "mean_polarisability_Å³": 26.3}, "atoms_in_ωB97X-D3(BJ)_Å": "Br 0.000 0.000 0.000; Si -0.519 -0.108 -2.123; Br 0.239 -1.967 -2.994; Br 0.302 1.617 -3.190; Si -2.813 -0.080 -2.325; Br -3.633 -1.808 -1.264; Br -3.570 1.777 -1.450; Br -3.331 -0.184 -4.448", "run_times": ["ωB97X-D3(BJ) relaxations of a neutral species, with its vibrations, and its single points in four functionals and with spin–orbit coupling, and its ions at that structure, its Hartree–Fock orbitals and its dipole in small fields, in PySCF (8 atoms): 2,897 s on 16 vCPUs (AMD EPYC).", "ωB97X-D3(BJ) single points of a neutral and its cation, with the neutral's Hartree–Fock orbitals and G0W0 levels, in PySCF (8 atoms): 513 s on 16 vCPUs (Intel Xeon)."]}